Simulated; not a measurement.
{"formula": "Mg2Ag7Sn2Sb", "space_group": "Cmmm", "property": "Bader charges", "method": {"name": "r²SCAN, with Bader's analysis of the density", "program": "our DFT code", "known_error": "In our tests on over 100 crystals, our DFT code's and VASP's mean charges of an element differed by 0.01 e in the median, and by about 0.3 e at most, in perchlorates, where our DFT code's match a calculation with all the electrons."}, "notes": ["Sites are numbered by element in the order of the structure's list, and are given only where an element's atoms differ by 0.05 e or more.", "A Bader charge is not an oxidation state: in a salt it's usually smaller, and in an alloy it also counts how the atoms share the space.", "Our own script averages the atoms' charges, and gives any maximum of the density on a bond between two like atoms of a non-metal or metalloid to those atoms.", "Electrons between the atoms, as in an electride, count as an atom's unless the density has a maximum there.", "The values leave out spin–orbit coupling.", "The remaining notes are on the crystal's structure and ground state.", "r²SCAN puts grey tin, the reference for Sn, about 0.1 eV per atom too far below white tin, the metal (against the real difference in Mehl et al., arXiv:2010.07168). So a metal's formation energy can be about 0.1 eV too high for each Sn atom, as our fit to measured intermetallics also finds, with a wide scatter. That changes its energy above the hull only where elemental Sn is a competing phase."], "structure": {"cell": {"a": 5.919, "b": 6.248, "c": 13.116}, "sites": [["Mg", "4k", 0, 0, 0.3145], ["Ag", "2a", 0, 0, 0], ["Ag", "4h", 0.2442, 0, 0.5], ["Ag", "8m", 0.25, 0.25, 0.1624], ["Sn", "4l", 0, 0.5, 0.3148], ["Sb", "2b", 0.5, 0, 0]], "relaxed_in": "r²SCAN", "starting_structure": "a calculated one from the Alexandria database"}, "values": {"mean_charges_e": {"Mg": 1.55, "Ag": -0.31, "Sn": -0.43, "Sb": -0.05}, "charges_of_unlike_sites_e": {"Ag1": 0.01, "Ag2": -0.45, "Ag3": -0.33}, "mean_basin_volumes_Å3": {"Mg": 6.7, "Ag": 21.4, "Sn": 28.1, "Sb": 23.5}}, "ground_state": {"method": "r²SCAN", "program": "our DFT code", "energy_above_hull_meV_per_atom": 137, "magnetic_order": "none"}, "run_times": {"this_property": ["Our DFT code, r²SCAN single point with Bader charges (12 atoms, 432 k-points): 7 s on 16 vCPUs (AMD EPYC)."]}}